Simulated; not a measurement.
{"formula": "Hg2Tl6Se2S", "space_group": "C2/m", "property": "orbital make-up of the electronic states", "method": {"name": "r²SCAN+rVV10, with Löwdin's projections of the states", "program": "our DFT code", "known_error": "In our tests on 61 crystals, our DFT code and VASP agreed within 0.05 eV on a centre and 1 point on a share nine times in ten, but another choice of orbitals often changes a share by 10 to 60% of itself, and typically moves a centre by 0.1 eV, or by 0.3 for an early metal's d and 0.7 for a metal's p."}, "notes": ["Our DFT code projects the states on free atoms' orbitals, made orthogonal by Löwdin's method, and our own script averages over energy, so counts and shares are approximate.", "A shell's centre is the mean energy of the middle 80% of its filled states, over all its element's atoms, and its marks are the means around their 10% and 90% points. Its count includes its share of the bonds, so a formally empty shell has one too.", "Energies are from the valence-band top, and states are counted down to −17 eV. A shell may have gaps between its marks, so its centre is a mean and needn't be a level. Weight in a distant band can pull a mark far out, and the centre too.", "The shares of the highest filled and the lowest empty state are means over any states that are degenerate with them. Those within 0.3 eV can differ, since a flatter band nearby can outweigh that state.", "The rest of the states lies in shells that aren't named, such as most elements' outer s, or in no orbital, as between the atoms. Most metals' empty p shells aren't projected on, so their neighbours' counts and shares take in part of that weight.", "These states are calculated without spin–orbit coupling, which would split Hg 5d, Se 4p and Tl 6p, and could mix or swap the make-up of the band edges.", "The remaining notes are on the crystal's structure and ground state.", "The ground state's two gaps alone don't show whether spin–orbit coupling has inverted the bands.", "With spin–orbit coupling a gap in r²SCAN+rVV10 is usually too narrow, unless the bands are inverted, so it needn't be nearer the real one than the gap without."], "caution": "The crystal's structure or ground state is in some doubt; see the notes after the results.", "structure": {"cell": {"a": 7.667, "b": 13.282, "c": 7.145, "beta": 111.83}, "sites": [["Hg", "4g", 0, 0.1699, 0], ["Tl", "4i", 0.2638, 0, 0.2749], ["Tl", "8j", 0.2604, 0.1489, 0.7472], ["Se", "4h", 0, 0.3147, 0.5], ["S", "2c", 0, 0, 0.5]], "relaxed_in": "r²SCAN+rVV10", "starting_structure": "a calculated one from the Alexandria database"}, "values": {"filled_shells": {"Hg 5d": {"electrons_per_atom": 9.9, "centre_eV": -7.08, "lower_mark_eV": -7.5, "upper_mark_eV": -6.7}, "Tl 6s": {"electrons_per_atom": 1.8, "centre_eV": -5.21, "lower_mark_eV": -7.4, "upper_mark_eV": -1.2}, "Tl 6p": {"electrons_per_atom": 1.3, "centre_eV": null, "lower_mark_eV": null, "upper_mark_eV": -1.1}, "Se 4p": {"electrons_per_atom": 4.5, "centre_eV": -2.24, "lower_mark_eV": -5.7, "upper_mark_eV": -0.8}, "S 3p": {"electrons_per_atom": 4.6, "centre_eV": -2.62, "lower_mark_eV": -6.1, "upper_mark_eV": -0.9}}, "shares_within_0.3_eV_of_the_valence_band_top_percent": {"Se 4p": 35, "Tl 6s": 23, "Tl 6p": 17, "S 3p": 16, "the rest": 8}, "shares_within_0.3_eV_of_the_conduction_band_bottom_percent": {"Tl 6p": 73, "Tl 6s": 7, "Se 4p": 3, "S 3p": 1, "the rest": 17}, "shares_of_the_highest_filled_state_percent": {"Se 4p": 38, "Tl 6s": 32, "S 3p": 8, "Tl 6p": 6, "Hg 5d": 1, "the rest": 16}, "shares_of_the_lowest_empty_state_percent": {"Tl 6p": 74, "Tl 6s": 7, "Se 4p": 2, "the rest": 17}}, "ground_state": {"method": "r²SCAN+rVV10", "program": "our DFT code", "energy_above_hull_meV_per_atom": 54, "magnetic_order": "none"}, "notes_on_the_results": {"notes": ["Part of Tl 6p lies far down, among the s bands, which pull its lower mark down to −11.1 eV, and can pull its centre too, which comes out at −3.77 eV, so neither is given as a value.", "The remaining notes are on the crystal's structure and ground state.", "In r²SCAN+rVV10, a gap as narrow as this crystal's is often half the real one, or less."]}, "run_times": {"this_property": ["Our DFT code, r²SCAN+rVV10 single point with density of states (11 atoms, 5×5×5 k-mesh, 9×9×9 k-mesh for the density of states): 49 s on 16 vCPUs (Intel Xeon)."]}}